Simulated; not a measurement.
{"material": "amorphous N₅₅Si₄₅ at 2.443 g/cm³", "nominal_atomic_percent": {"N": 55.0, "Si": 45.0}, "how_its_cells_were_made": "Learned potentials (NEPs) cooled 6 melts of about 100 atoms (starting temperature 4200 to 5000 K) at 7.4 to 34 K/ps, at the stated density. Of several coolings of each, the amorphous one of lowest energy was annealed by the learned potential PET-MAD. The amorphous ones were 5 from NEP89 and 1 from the NEP fitted to PBEsol. VASP, in r²SCAN+rVV10 without spin, then relaxed each glass's atoms at 0 K. Springs hindered gas molecules from forming while it was hot. The density is an input. So fast a quench leaves far more dangling bonds than a real film has, and the composition may really crystallise or unmix.", "cell": "Number 2 of 6. One cell's values scatter about the glass's.", "atoms_in_the_cell": {"N": 56, "Si": 46}, "structure": {"method": "A learned potential's quench, last relaxed in r²SCAN+rVV10 by our DFT code.", "cubic_cell_side_angstrom": 11.217, "positions_angstrom": {"N": [[0.38, 0.15, 5.26], [9.4, 3.69, 2.64], [2.96, 1.09, 4.33], [5.05, 8.02, 3.29], [9.81, 7.76, 8.93], [3.27, 6.54, 4.73], [7.31, 7.0, 10.05], [2.39, 7.68, 2.3], [10.56, 6.91, 6.41], [2.66, 3.26, 1.98], [8.87, 4.32, 11.08], [2.29, 6.6, 8.74], [5.75, 9.93, 4.58], [2.75, 9.48, 4.39], [0.45, 0.38, 8.28], [3.95, 0.43, 9.15], [2.54, 4.8, 10.87], [7.42, 5.58, 1.38], [0.43, 9.56, 1.19], [6.13, 6.62, 5.05], [4.26, 9.99, 1.96], [7.15, 2.58, 1.68], [5.8, 1.53, 4.89], [4.8, 5.37, 2.76], [3.67, 4.91, 7.04], [1.54, 3.21, 7.95], [5.1, 7.18, 0.68], [0.16, 3.37, 0.73], [7.99, 8.21, 5.14], [5.23, 4.23, 0.4], [7.21, 8.75, 7.72], [0.67, 2.54, 3.55], [3.97, 2.07, 6.83], [11.17, 5.26, 9.67], [1.98, 2.01, 10.44], [10.63, 2.83, 9.23], [8.78, 5.03, 5.22], [9.48, 2.09, 4.91], [7.87, 11.05, 5.89], [3.58, 3.75, 4.63], [4.14, 3.23, 9.27], [5.03, 2.67, 2.8], [4.11, 7.93, 7.51], [4.83, 5.99, 9.45], [9.87, 9.67, 6.94], [10.51, 0.87, 2.39], [1.08, 8.8, 7.42], [5.18, 9.03, 9.68], [8.18, 6.22, 7.32], [2.06, 0.6, 1.79], [2.45, 9.54, 9.28], [4.49, 1.46, 0.41], [1.16, 5.11, 5.66], [5.37, 10.71, 7.11], [0.74, 7.2, 11.04], [2.65, 10.93, 6.79]], "Si": [[0.87, 1.94, 9.03], [0.02, 4.12, 8.12], [5.68, 5.66, 1.33], [3.92, 3.92, 2.96], [1.55, 8.34, 0.89], [6.39, 8.32, 4.48], [4.03, 0.47, 7.46], [10.77, 2.72, 2.22], [6.58, 2.5, 3.55], [6.22, 0.0, 5.63], [3.3, 3.38, 7.75], [10.57, 0.08, 6.83], [10.83, 1.28, 4.19], [7.71, 6.45, 5.64], [2.49, 8.19, 8.23], [4.79, 6.49, 4.02], [4.23, 4.61, 10.3], [2.13, 10.97, 5.16], [5.58, 7.39, 10.26], [3.86, 8.27, 1.41], [1.55, 5.96, 10.13], [4.35, 9.61, 3.63], [8.31, 6.03, 11.14], [3.57, 0.01, 0.99], [2.24, 7.81, 4.04], [1.61, 10.38, 8.03], [5.5, 2.65, 1.15], [8.18, 3.94, 1.42], [3.9, 6.28, 8.04], [8.7, 1.43, 6.47], [9.65, 5.42, 6.73], [4.12, 2.14, 5.11], [0.51, 11.07, 1.73], [2.83, 5.05, 5.51], [8.08, 7.46, 8.54], [1.87, 3.35, 0.43], [3.7, 1.79, 10.11], [10.68, 8.28, 7.47], [5.51, 9.14, 7.91], [0.65, 6.63, 5.38], [8.71, 3.52, 4.28], [8.26, 9.47, 6.38], [10.42, 3.85, 10.58], [2.15, 1.89, 2.98], [3.82, 10.14, 10.1], [10.4, 6.9, 10.3]]}}, "density": {"method": "It's an input.", "g_per_cm3": 2.44}, "pressure": {"method": "The static pressure at that density, in r²SCAN+rVV10 by our DFT code.", "known_error": "It was within 1.5 GPa of VASP's in 19 films. It depends on the quench, and isn't a prediction of a deposited film's stress.", "gpa": -3.4}, "thermal_conductivity": {"method": "Calculated by the harmonic theory of Allen and Feldman, in r²SCAN+rVV10 without spin, by our plane-wave PAW DFT code. That relaxed the cell's atoms again at its volume, to 0.003 eV/Å, and found its force constants by perturbation theory, at 500 eV and the k-point (¼, ¼, ¼). They were interpolated to 4×4×4 wavevectors, with the long-ranged forces of the Born charges. A mode's diffusivity sums its couplings to the others by the heat flux, and we gave that sum's delta function a Gaussian's standard deviation of 1.8 meV, which is four spacings of the lower half of the modes. The modes have Bose–Einstein statistics, and the structure is frozen at every temperature. Anharmonicity, the long free paths of sound waves, any electrons' heat and a film's interfaces are left out.", "known_error": "It failed its check, and can read far too low. For 17 films of silicon nitride, silicon and carbon at room temperature, it gave a median 0.7 of the measured value, and 0.4 to 1.0 for eight in ten. It told them apart no better than one constant does. Hydrogenated silicon came out at a third of the measured value, and a bulk diamond-like carbon at under a tenth. Three carbon films read 0.8 to 1.5 at room temperature, and 0.4 to 0.9 at 100 K.", "cautions": ["Some of these results are doubtful; see the notes after them."], "at_300_k_w_per_m_k": 1.05, "along_x_y_and_z_at_300_k_w_per_m_k": [1.04, 1.1, 1.01], "by_temperature_w_per_m_k": {"100 K": 0.399, "150 K": 0.632, "200 K": 0.813, "250 K": 0.948, "300 K": 1.05, "400 K": 1.19, "500 K": 1.27, "600 K": 1.32}, "notes_on_the_results": {"cautions": ["In this cell, halving or doubling the Gaussian changes the value at 100 K by 14%."]}}, "dielectric_response": {"method": "Perturbation theory in r²SCAN+rVV10 by our DFT code, on a shifted 2×2×2 mesh, with the ions' part from the harmonic modes at Γ. One soft mode can dominate that part in a cell.", "known_error": "These weren't checked against measurements, and defect levels in a quenched cell's gap can inflate them. In 16 cells the electronic constant was a median 7% above that of a method in VASP, and the static one 11%.", "electronic_dielectric_constant": 3.89, "static_dielectric_constant": 7.35, "mean_born_charges_e": {"N": -2.41, "Si": 2.94}}, "notes_on_the_results": {"remarks": ["The cells that count have small voids, as 4% of their volume lies over 2.5 Å from any atom."]}, "run_times": ["r²SCAN+rVV10 relaxation, perturbation theory with a field and Allen–Feldman sums in our DFT code (102 atoms): 716 s on 16 vCPUs (AMD EPYC)."]}